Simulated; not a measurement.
{"formula": "Ba7Sc6Al2O19", "space_group": "P6_3/mmc", "property": "phonon spectrum", "method": {"name": "harmonic phonons by finite displacements in r²SCAN", "program": "Our DFT code for the forces and phonopy 4.13 for the interpolation, with our own scripts for the force constants and sums", "known_error": "In our tests of r²SCAN, 11 of 136 crystals with a measured structure had an imaginary mode, and in 7 crystals whose lowest mode was at 20i to 73i cm⁻¹, VASP's lay within 9 cm⁻¹ of it."}, "notes": ["The force constants are from frozen waves at 4 distinct wavevectors, on a superlattice that is at least 11 Å across.", "The LO–TO splitting is from Born charges and ε∞ found by perturbation theory in our DFT code with r²SCAN.", "The zone's boundary is listed only where a wave doubles the cell.", "The dispersion's lines are in the reciprocal axes of the conventional cell, and run from Γ up to the wave that doubles the primitive cell. A point with * is interpolated, which is least sure for the lowest branches, and can make a real mode imaginary. At ζ = 0 the longitudinal modes have their shift for that direction. Only the lowest and the highest modes are listed, and … stands for the rest.", "A negative frequency is an imaginary one.", "The remaining notes are on the crystal's structure and ground state.", "The gap in r²SCAN is typically 20 to 30% too narrow, by our tests."], "caution": "Some of these results are doubtful; see the notes after them.", "values": {"has_imaginary_modes": true, "most_imaginary_frequency_cm-1": -85, "most_imaginary_at": "M", "highest_frequency_cm-1": 1012, "optical_frequencies_at_gamma_cm-1": [-80, -80, -79, -79, -57, -57, 26, 26, 27, 27, 40, 40, 58, 68, 72, 72, 74, 74, 74, 74, 76, 78, 79, 79, 87, 87, 87, 87, 88, 89, 91, 91, 91, 96, 96, 98, 99, 102, 102, 105, 105, 105, 108, 108, 113, 113, 113, 113, 115, 116, 117, 118, 118, 121, 121, 127, 127, 131, 133, 133, 134, 134, 135, 149, 149, 155, 157, 157, 162, 162, 165, 165, 169, 169, 173, 177, 177, 185, 185, 191, 192, 192, 200, 222, 230, 230, 231, 231, 238, 250, 255, 279, 279, 279, 279, 282, 282, 282, 282, 287, 288, 288, 290, 290, 299, 303, 303, 306, 306, 319, 319, 321, 321, 321, 321, 322, 322, 327, 330, 330, 334, 334, 346, 346, 347, 347, 362, 363, 363, 363, 363, 364, 365, 365, 365, 365, 367, 378, 378, 378, 378, 395, 408, 421, 422, 422, 422, 422, 441, 441, 441, 441, 443, 443, 443, 443, 444, 462, 463, 467, 482, 482, 482, 482, 484, 484, 484, 484, 486, 486, 488, 494, 494, 494, 494, 518, 534, 564, 564, 611, 637, 637, 673, 697, 698, 706, 708, 746, 746, 746, 746, 746, 746, 746, 746, 789, 794, 820, 820, 998, 1012], "frequencies_at_zone_boundary_cm-1": {"M": [-85, -85, -53, -49, 70, 70, 71, 72, 74, 74, 74, 74, 79, 80, 80, 82, 83, 84, 85, 85, 86, 88, 88, 89, 89, 92, 93, 93, 96, 96, 96, 96, 101, 103, 103, 104, 104, 105, 106, 106, 108, 109, 111, 118, 119, 120, 124, 125, 126, 127, 131, 132, 133, 135, 158, 161, 164, 165, 169, 170, 173, 179, 184, 187, 194, 197, 197, 199, 203, 204, 208, 209, 209, 218, 223, 224, 225, 227, 230, 232, 233, 237, 239, 242, 242, 246, 247, 248, 248, 250, 256, 257, 259, 260, 264, 265, 265, 266, 267, 267, 272, 274, 274, 274, 277, 279, 282, 283, 283, 285, 288, 289, 296, 302, 302, 307, 308, 309, 310, 310, 312, 313, 320, 320, 321, 325, 328, 339, 339, 344, 349, 352, 353, 355, 360, 361, 362, 365, 377, 384, 386, 395, 400, 400, 409, 418, 420, 422, 423, 424, 425, 425, 436, 436, 442, 445, 445, 446, 449, 450, 458, 464, 478, 478, 478, 479, 483, 483, 490, 490, 496, 496, 498, 498, 499, 499, 561, 561, 575, 575, 582, 583, 599, 600, 602, 602, 664, 664, 678, 678, 737, 737, 746, 746, 746, 746, 788, 788, 821, 822, 831, 831, 980, 980], "L": [-85, -85, -51, -51, 70, 70, 72, 72, 74, 74, 74, 74, 80, 80, 81, 81, 83, 83, 85, 85, 87, 87, 88, 88, 91, 91, 93, 93, 96, 96, 96, 96, 101, 101, 104, 104, 105, 105, 106, 106, 108, 108, 115, 115, 119, 119, 124, 124, 127, 127, 132, 132, 134, 134, 159, 159, 166, 166, 168, 168, 176, 176, 186, 186, 196, 196, 198, 198, 203, 203, 208, 208, 213, 213, 224, 224, 229, 229, 229, 229, 236, 236, 238, 238, 244, 244, 250, 250, 250, 250, 255, 255, 260, 260, 265, 265, 265, 265, 267, 267, 273, 273, 276, 276, 277, 277, 282, 282, 284, 284, 288, 288, 300, 300, 302, 302, 308, 308, 310, 310, 312, 312, 321, 321, 323, 323, 335, 335, 339, 339, 353, 353, 355, 355, 360, 360, 361, 361, 381, 381, 390, 390, 400, 400, 413, 413, 419, 419, 425, 425, 426, 426, 436, 436, 442, 442, 445, 445, 450, 450, 461, 461, 478, 478, 478, 478, 483, 483, 490, 490, 496, 496, 498, 498, 499, 499, 561, 561, 575, 575, 582, 582, 599, 599, 602, 602, 664, 664, 678, 678, 737, 737, 746, 746, 746, 746, 788, 788, 822, 822, 831, 831, 980, 980], "A": [-80, -80, -80, -80, -57, -57, 14, 14, 14, 14, 33, 33, 36, 36, 36, 36, 73, 73, 73, 73, 77, 77, 77, 77, 77, 77, 83, 83, 87, 87, 87, 87, 90, 90, 93, 93, 99, 99, 99, 99, 99, 99, 107, 107, 107, 107, 113, 113, 113, 113, 115, 115, 118, 118, 119, 119, 119, 119, 130, 130, 130, 130, 133, 133, 134, 134, 152, 152, 152, 152, 162, 162, 169, 169, 171, 171, 171, 171, 174, 174, 189, 189, 189, 189, 204, 204, 231, 231, 231, 231, 232, 232, 251, 251, 279, 279, 279, 279, 282, 282, 282, 282, 289, 289, 289, 289, 298, 298, 305, 305, 305, 305, 320, 320, 320, 320, 322, 322, 322, 322, 332, 332, 332, 332, 343, 343, 347, 347, 347, 347, 363, 363, 363, 363, 365, 365, 365, 365, 378, 378, 378, 378, 381, 381, 416, 416, 422, 422, 422, 422, 441, 441, 441, 441, 443, 443, 443, 443, 448, 448, 465, 465, 482, 482, 482, 482, 484, 484, 484, 484, 486, 486, 488, 488, 494, 494, 494, 494, 534, 534, 564, 564, 637, 637, 673, 673, 697, 697, 708, 708, 746, 746, 746, 746, 746, 746, 746, 746, 794, 794, 820, 820, 1012, 1012]}, "dispersion_cm-1": {"(ζ, 0, 0)": {"ζ = 0": [-80, -80, -79, -79, -57, -57, 0, 0, 0, 26, 26, 27, 27, 40, 40, 58, 68, 72, 72, 74, 74, 74, 74, "…", 790, 794, 820, 820, 998, 1012], "ζ = 1/4*": [-84, -82, -60, -56, 46, 55, 56, 60, 60, 62, 63, 70, 71, 73, 75, "…", 810, 822, 823, 986, 987], "ζ = 1/2": [-85, -85, -53, -49, 70, 70, 71, 72, 74, 74, 75, 75, 79, 80, 80, 82, "…", 821, 822, 831, 831, 980, 980]}, "(ζ, ζ, 0)": {"ζ = 0": [-80, -80, -79, -79, -57, -57, 0, 0, 0, 26, 26, 27, 27, 40, 40, 58, 68, 72, 72, 74, 74, 74, 74, "…", 790, 794, 820, 820, 998, 1012], "ζ = 1/3*": [-79, -79, -50, -46, 65, 65, 72, 72, 74, 74, 74, 74, 78, 78, 79, 79, 84, 84, 84, 84, 89, 89, "…", 821, 821, 827, 828, 979, 979], "ζ = 1/2": [-85, -85, -53, -49, 70, 70, 71, 72, 74, 74, 75, 75, 79, 80, 80, 82, "…", 821, 822, 831, 831, 980, 980]}, "(0, 0, ζ)": {"ζ = 0": [-80, -80, -79, -79, -57, -57, 0, 0, 0, 26, 26, 27, 27, 40, 40, 58, 68, 72, 72, 74, 74, 74, 74, 76, 78, "…", 746, 746, 746, 746, 746, 746, 746, 746, 794, 794, 820, 820, 1012, 1012], "ζ = 1/4*": [-80, -80, -79, -79, -57, -57, 7, 7, 17, 20, 20, 32, 32, 39, 39, 48, 72, 72, 73, 73, 75, 75, 76, 76, "…", 746, 746, 746, 746, 746, 746, 746, 746, 794, 794, 820, 820, 1012, 1012], "ζ = 1/2": [-80, -80, -80, -80, -57, -57, 14, 14, 14, 14, 33, 33, 36, 36, 36, 36, 73, 73, 73, 73, 77, 77, 77, 77, 77, 77, 83, 83, 87, 87, 87, 87, 90, 90, 93, 93, 99, 99, 99, 99, 99, 99, 107, 107, 107, 107, 113, 113, 113, 113, "…", 746, 746, 746, 746, 746, 746, 746, 746, 794, 794, 820, 820, 1012, 1012]}}, "density_of_states": {"bin_width_cm-1": 100, "percent_of_modes": [14, 20, 18, 16, 15, 4, 3, 4, 2, 1, 0], "percent_imaginary": 2.0}, "mean_frequency_cm-1": null, "zero_point_energy_meV_per_atom": null, "vibrational_entropy_J_per_K_mol_atoms": null, "isochoric_heat_capacity_J_per_K_mol_atoms": null}, "structure": {"cell": {"a": 5.797, "c": 35.323}, "sites": [["Ba", "2b", 0, 0, 0.25], ["Ba", "4e", 0, 0, 0.0535], ["Ba", "4f", "1/3", "2/3", 0.107], ["Ba", "4f", "1/3", "2/3", 0.6723], ["Sc", "4e", 0, 0, 0.1483], ["Sc", "4f", "1/3", "2/3", 0.0052], ["Sc", "4f", "1/3", "2/3", 0.5787], ["Al", "4f", "1/3", "2/3", 0.2011], ["O", "2c", "1/3", "2/3", 0.25], ["O", "12k", 0.166, 0.332, 0.6123], ["O", "12k", 0.1684, 0.3368, 0.1848], ["O", "12k", 0.4952, 0.9904, 0.5381]], "relaxed_in": "r²SCAN", "starting_structure": "a calculated one from the Materials Project"}, "ground_state": {"method": "r²SCAN", "program": "our DFT code", "energy_above_hull_meV_per_atom": 0, "magnetic_order": "none"}, "notes_on_the_results": {"notes": ["There are imaginary modes at 4 of the 4 wavevectors that were calculated. The lowest calculated mode is 85i cm⁻¹ at M. It has 80% of its kinetic energy on O and 20% on Ba. O moves furthest. So the crystal would distort at 0 K, unless zero-point motion prevents it. Heat can make such a structure stable, which harmonic phonons can't show.", "The optical frequencies at Γ are without the shift of the longitudinal modes, which takes none above the highest.", "The sums over the modes don't count as values, since they need every mode to be real. With every imaginary mode, which is 2.0% of all, taken as a real one of the same size, the sums over the zone give a mean frequency of 312 cm⁻¹, a zero-point energy of 58.0 meV per atom, and at 298 K an entropy of 23.6 and a heat capacity of 20.1 J/(K·mol of atoms). The lowest gap in the spectrum runs from 708 to 737 cm⁻¹."]}, "run_times": {"this_property": ["Our DFT code, r²SCAN single point, 107 runs: from 38 s (68 atoms, 72 k-points) to 8.2 min (136 atoms, 36 k-points) on 16 vCPUs, summing to 6.7 h.", "Our DFT code, r²SCAN DFPT permittivity and Born charges with their ground state (68 atoms, 25 k-points, further k-points of its own for the field's response): 86 s on 16 vCPUs (AMD EPYC).", "phonopy, phonon spectrum and thermal properties from given force constants (68 atoms): 20 s on 4 vCPUs (AMD EPYC).", "phonopy, phonon density of states from given force constants (68 atoms): 6 s on 4 vCPUs (AMD EPYC).", "phonopy, phonon dispersion from given force constants (68 atoms): 4 s on 4 vCPUs (AMD EPYC).", "Together these used 107 vCPU-hours."]}}